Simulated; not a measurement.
{"subject": "A step of wet etching: the Si–O bond of SiF₃–OB(OH)₃⁻, attacked in water by HF with H₃O⁺, with 3 further water molecules", "context": "The cluster is a free molecule that stands for one site of borosilicate glass, with no lattice to hold it. The etchant is met in acidified HF. Clusters and etchants are crossed systematically, so this needn't be a workable etch, and one step's rate isn't a film's etch rate.", "cluster_smiles": "O[B-](O)(O)[O:2][Si:1](F)(F)F", "etchant_smiles": "[FH:3].[OH3+]", "numbered_atoms": "1 is the centre, 2 leaves it, and 3 or an atom like it attacks. Protons on N, O, S and halogens are free to move, so the names are of the starting forms.", "total_charge": 0, "method": {"search": "A learned potential (OrbMol-v2), with a correction for the solvent that we fitted to DFT, searched at random for the complexes, intermediates and saddles, with protons passing directly or by way of the other molecules. It kept only paths on which the named etchant breaks the named bond, though a water may bind the centre too, and which leave the cluster's other bonds whole. So an attack by another of the molecules, on another bond or on a capping group may be faster. Most of that search ran on a quicker network that we taught to copy the potential, which then refined the lowest. All structures are closed shells, so no path by way of radicals, or of the solid's own electrons and holes, was searched.", "structures_and_vibrations": "B3LYP-D4 in PySCF, in a C-PCM continuum of water with SMD's radii (but at least 2 Å for metals), then converged the lowest candidates, followed each saddle downhill to both its ends by relaxations in short steps, and gave the vibrations, by differences of its forces. Its basis is def2-SVP on H to F, and def2-TZVP on heavier atoms without the main groups' f functions, with diffuse functions on N, chalcogens and halogens. Every structure, vibration and energy here is from DFT or beyond. ", "energies": "Final energies are single points by PySCF, in the def2-TZVPD basis with density fitting, in SMD's continuum of water at 25 °C, with SMD18's radii for Br and I and at least 2 Å for each metal. Elements past Kr have def2's scalar-relativistic core potentials, and there is no other relativity, no spin–orbit coupling and no counterpoise correction. The second continuum is C-PCM, with 1.2 times the van der Waals radii (1.32 Å for H, and at least 2.4 Å for metals) and no surface tensions. The values in a vacuum are on the same structures. There most ions with two or more negative charges don't bind their last electrons, which only the basis holds in. CCSD(T) is a composite estimate of its basis limit in a vacuum, with ωB97M-V's solvation energy added: Hartree–Fock in quadruple zeta, MP2's correlation extrapolated from triple and quadruple zeta (both by PySCF), and Psi4's DLPNO-CCSD(T) less its local MP2 in triple zeta, with its normal cut-offs, but for a tight one on pairs and looser ones on triples. The bases are jun-cc-pV(n+d)Z for H, B to F and Al to Cl, cc-pwCVnZ for the d block, and aug-cc-pwCVnZ less its highest diffuse shell for the heavier p block, with core potentials from Cu on. The d block's outer cores and the heavier p block's d shells are correlated, and other cores are frozen. On 14 small reactions of ours, the local approximation was 0.014 eV (0.6% of their mean size) from canonical CCSD(T) on average, and at most 0.04 eV (3%), and bound every complex a little too weakly.", "charges_and_bond_orders": "Charges, Wiberg's bond orders (both in intrinsic atomic orbitals) and frontier levels are ωB97M-V's in SMD. Atoms are numbered by their lines in that point's own structure, and angles are in degrees.", "free_energies": "A free energy adds to each method's energy the zero-point and thermal terms of a rigid rotor and harmonic oscillator, with Grimme's free-rotor entropy for soft modes, at 1 mol/L. Each state is the lowest arrangement that was found for it, with no symmetry number or entropy of conformers, so values are for one bond. Changes of conformer and of hydrogen bonds, the moves of protons away from an intermediate's centre or within the reactants' and products' complexes, and a metal's uptake of water are all taken to be fast.", "barriers_and_rates": "The barrier is the largest rise in free energy along the path, from the separate reactants, their complex, or any intermediate that is reached before that rise's top. B3LYP-D4, with estimated thermal terms, judges which minima off the path are so reached. But where such a minimum seemed deep enough to raise the barrier, and its way in lay within about 30 kJ/mol of that top, ωB97M-V at 25 °C settles it for all methods. Every method's barrier is along the path that is lowest by ωB97M-V, which needn't be its own lowest. Rates are Eyring's, with no tunnelling or recrossing. The continuum is that of pure water at 25 °C at every temperature, which is a rough stand-in for a hot or concentrated bath, and its own entropy is counted in the energy. Bringing molecules together costs a gas's entropy here, so a barrier from the separate reactants probably grows too fast with temperature, by roughly 15 kJ/mol in 100 K, and these rates give no reliable activation energy."}, "known_errors": "These calculations missed their check against measurements, in every method. On 31 measured rates of molecules in water, ωB97M-V's barriers are 13 kJ/mol (17%) off on average, which is over a hundredfold in rate. It orders 49 of 53 clearly different pairs of molecules' rates rightly, but its differences are about as far off as the measured ones are large. Against 19 etch rates of Si, Ge and their compounds, each taken as one site's barrier, it's 27 kJ/mol (30%) off, and orders only 16 of 21 clear pairs rightly, so it doesn't predict selectivities. Its 22 activation energies are 30 kJ/mol (51%) too low on average. No molecule tested an oxidation, fluoride's attack on Si, or any bond of Si or Ge but Si–O, and nothing tested HfO₂, ZrO₂, a low-k film or any III–V compound but AlN. For Si–O bonds, ωB97M-V's barriers are 13 kJ/mol (19%) too high on average for four methylsiloxanes with H₃O⁺ and OH⁻, but 30 (30%) too low against six etch rates of silica. In our own tests, three new searches in place of the one, with an earlier and less thorough way of following them up, moved 102 barriers by 4 kJ/mol (6%) on average, 13 of them by over 10, and by at most 26. Converging and vibrating the structures again in a triple-zeta basis on every atom moved 21 smaller cases' barriers by 1.2 kJ/mol (1.4%) on average, and by at most 4. The forces leave out the grid's response. Adding it, on a finer grid, moved 34 structures' free energies by 0.3 kJ/mol on average (0.4% of a typical barrier), and by at most 3.", "separate_reactants": {"about": "The zero of every level is the cluster alone at 1 mol/L, and the etchant together with its waters at 1 mol/L, each in the continuum. That leaves out the coming together of HF and H₃O⁺ from a dilute bath, whose free energy is +21 kJ/mol by ωB97M-V at 1 mol/L, from three waters round each.", "cluster": {"centre": "Si6", "centre's_charge": 2.11, "centre's_neighbours": [{"atoms": "Si6–O5", "group": "O(B), which leaves", "length_ang": 1.568, "bond_order": 0.88, "charge": -0.95, "hydrogen_bonds_accepted": 0}, {"atoms": "Si6–F7", "group": "F", "length_ang": 1.597, "bond_order": 0.64, "charge": -0.58, "hydrogen_bonds_accepted": 0, "angle_from_the_leaving_atom": 115}, {"atoms": "Si6–F8", "group": "F", "length_ang": 1.597, "bond_order": 0.64, "charge": -0.58, "hydrogen_bonds_accepted": 0, "angle_from_the_leaving_atom": 116}, {"atoms": "Si6–F9", "group": "F", "length_ang": 1.597, "bond_order": 0.64, "charge": -0.58, "hydrogen_bonds_accepted": 0, "angle_from_the_leaving_atom": 110}], "highest_filled_eV": -10.279, "lowest_empty_eV": 0.675}, "etchant_with_its_waters": {"molecules": "HF + H₃O⁺ + 3 H₂O", "highest_filled_eV": -12.274, "imaginary_modes_counted_as_real_per_cm": ["30i"]}}, "mechanism": "associative: the centre takes a new group, and the bond breaks afterwards", "lowest_path_found": [{"point": "the reactants' complex", "molecules": "BSiH₄O₄F₃ + HF + 4 H₂O", "free_energy_at_25_C_kJ_per_mol": {"ωB97M-V": -21.5, "PBE0-D3(BJ)": -23.2, "r²SCAN-D4": -23.8, "LC-ωPBE-D3(BJ)": -19.9, "ωB97M-V in C-PCM": -44.0}, "energy_without_thermal_terms_by_ωB97M-V_kJ_per_mol": -86.5, "centre": "Si6", "centre's_charge": 2.12, "centre's_neighbours": [{"atoms": "Si6–O5", "group": "O(B), which leaves", "length_ang": 1.559, "bond_order": 0.85, "charge": -0.89, "hydrogen_bonds_accepted": 0}, {"atoms": "Si6–F7", "group": "F", "length_ang": 1.59, "bond_order": 0.65, "charge": -0.57, "hydrogen_bonds_accepted": 0, "angle_from_the_leaving_atom": 114}, {"atoms": "Si6–F8", "group": "F", "length_ang": 1.591, "bond_order": 0.65, "charge": -0.57, "hydrogen_bonds_accepted": 0, "angle_from_the_leaving_atom": 113}, {"atoms": "Si6–F9", "group": "F", "length_ang": 1.589, "bond_order": 0.65, "charge": -0.57, "hydrogen_bonds_accepted": 0, "angle_from_the_leaving_atom": 112}]}, {"point": "saddle 1", "what": "Between the two ends of its descents, Si6–F10 forms and H16 moves from F10 to O3.", "unstable_mode_per_cm": "110i", "that_mode_mostly_changes": ["Si6–F10"], "free_energy_at_25_C_kJ_per_mol": {"ωB97M-V": -1.2, "PBE0-D3(BJ)": 1.4, "r²SCAN-D4": -5.5, "LC-ωPBE-D3(BJ)": 6.1, "ωB97M-V in C-PCM": -15.9}, "energy_without_thermal_terms_by_ωB97M-V_kJ_per_mol": -76.4, "centre": "Si6", "centre's_charge": 2.09, "centre's_neighbours": [{"atoms": "Si6–O5", "group": "O(B), which leaves", "length_ang": 1.578, "bond_order": 0.82, "charge": -0.89, "hydrogen_bonds_accepted": 0}, {"atoms": "Si6–F7", "group": "F", "length_ang": 1.599, "bond_order": 0.63, "charge": -0.57, "hydrogen_bonds_accepted": 0, "angle_from_the_leaving_atom": 118}, {"atoms": "Si6–F8", "group": "F", "length_ang": 1.593, "bond_order": 0.65, "charge": -0.57, "hydrogen_bonds_accepted": 0, "angle_from_the_leaving_atom": 119}, {"atoms": "Si6–F9", "group": "F", "length_ang": 1.615, "bond_order": 0.61, "charge": -0.6, "hydrogen_bonds_accepted": 0, "angle_from_the_leaving_atom": 104}, {"atoms": "Si6–F10", "group": "F", "length_ang": 2.427, "bond_order": 0.14, "charge": -0.64, "hydrogen_bonds_accepted": 2, "angle_from_the_leaving_atom": 83}], "other_changing_bonds": [{"atoms": "O3–H16", "length_ang": 1.082, "bond_order": 0.54}, {"atoms": "F10–H16", "length_ang": 1.294, "bond_order": 0.28}]}, {"point": "intermediate 1", "what": "an adduct", "molecules": "BSiH₅O₄F₄ + 4 H₂O", "free_energy_at_25_C_kJ_per_mol": {"ωB97M-V": -43.5, "PBE0-D3(BJ)": -37.0, "r²SCAN-D4": -43.6, "LC-ωPBE-D3(BJ)": -37.5, "ωB97M-V in C-PCM": -56.7}, "energy_without_thermal_terms_by_ωB97M-V_kJ_per_mol": -120.3, "centre": "Si6", "centre's_charge": 2.04, "centre's_neighbours": [{"atoms": "Si6–O5", "group": "O(B), which leaves", "length_ang": 1.628, "bond_order": 0.72, "charge": -0.9, "hydrogen_bonds_accepted": 0}, {"atoms": "Si6–F7", "group": "F", "length_ang": 1.726, "bond_order": 0.48, "charge": -0.61, "hydrogen_bonds_accepted": 2, "angle_from_the_leaving_atom": 94}, {"atoms": "Si6–F8", "group": "F", "length_ang": 1.635, "bond_order": 0.6, "charge": -0.6, "hydrogen_bonds_accepted": 0, "angle_from_the_leaving_atom": 120}, {"atoms": "Si6–F9", "group": "F", "length_ang": 1.632, "bond_order": 0.6, "charge": -0.6, "hydrogen_bonds_accepted": 0, "angle_from_the_leaving_atom": 121}, {"atoms": "Si6–F10", "group": "F", "length_ang": 1.713, "bond_order": 0.49, "charge": -0.61, "hydrogen_bonds_accepted": 1, "angle_from_the_leaving_atom": 91}]}, {"point": "saddle 2", "what": "Between the two ends of its descents, H20 moves from O14 to O5.", "unstable_mode_per_cm": "608i", "that_mode_mostly_changes": ["O14–H20", "O5–H20"], "free_energy_at_25_C_kJ_per_mol": {"ωB97M-V": -32.0, "PBE0-D3(BJ)": -26.8, "r²SCAN-D4": -36.9, "LC-ωPBE-D3(BJ)": -26.2, "ωB97M-V in C-PCM": -46.9}, "energy_without_thermal_terms_by_ωB97M-V_kJ_per_mol": -100.8, "centre": "Si6", "centre's_charge": 2.06, "centre's_neighbours": [{"atoms": "Si6–O5", "group": "OH(B), which leaves", "length_ang": 1.685, "bond_order": 0.62, "charge": -0.81, "hydrogen_bonds_accepted": 0}, {"atoms": "Si6–F7", "group": "F", "length_ang": 1.63, "bond_order": 0.61, "charge": -0.6, "hydrogen_bonds_accepted": 0, "angle_from_the_leaving_atom": 120}, {"atoms": "Si6–F8", "group": "F", "length_ang": 1.701, "bond_order": 0.5, "charge": -0.6, "hydrogen_bonds_accepted": 2, "angle_from_the_leaving_atom": 92}, {"atoms": "Si6–F9", "group": "F", "length_ang": 1.63, "bond_order": 0.61, "charge": -0.59, "hydrogen_bonds_accepted": 0, "angle_from_the_leaving_atom": 120}, {"atoms": "Si6–F10", "group": "F", "length_ang": 1.679, "bond_order": 0.53, "charge": -0.63, "hydrogen_bonds_accepted": 0, "angle_from_the_leaving_atom": 90}], "other_changing_bonds": [{"atoms": "O5–H20", "length_ang": 1.208, "bond_order": 0.4}, {"atoms": "O14–H20", "length_ang": 1.217, "bond_order": 0.41}]}, {"point": "intermediate 2", "what": "an adduct", "molecules": "BSiH₅O₄F₄ + 4 H₂O", "free_energy_at_25_C_kJ_per_mol": {"ωB97M-V": -36.4, "PBE0-D3(BJ)": -29.1, "r²SCAN-D4": -36.1, "LC-ωPBE-D3(BJ)": -30.0, "ωB97M-V in C-PCM": -55.0}, "energy_without_thermal_terms_by_ωB97M-V_kJ_per_mol": -105.8, "centre": "Si6", "centre's_charge": 2.08, "centre's_neighbours": [{"atoms": "Si6–O5", "group": "OH(B), which leaves", "length_ang": 1.713, "bond_order": 0.58, "charge": -0.75, "hydrogen_bonds_accepted": 0}, {"atoms": "Si6–F7", "group": "F", "length_ang": 1.629, "bond_order": 0.61, "charge": -0.59, "hydrogen_bonds_accepted": 0, "angle_from_the_leaving_atom": 121}, {"atoms": "Si6–F8", "group": "F", "length_ang": 1.673, "bond_order": 0.54, "charge": -0.63, "hydrogen_bonds_accepted": 0, "angle_from_the_leaving_atom": 89}, {"atoms": "Si6–F9", "group": "F", "length_ang": 1.676, "bond_order": 0.52, "charge": -0.62, "hydrogen_bonds_accepted": 1, "angle_from_the_leaving_atom": 90}, {"atoms": "Si6–F10", "group": "F", "length_ang": 1.628, "bond_order": 0.61, "charge": -0.59, "hydrogen_bonds_accepted": 0, "angle_from_the_leaving_atom": 120}], "imaginary_modes_counted_as_real_per_cm": ["31i"]}, {"point": "saddle 3", "what": "Between the two ends of its descents, Si6–O13 forms.", "unstable_mode_per_cm": "72i", "that_mode_mostly_changes": ["Si6–O13"], "free_energy_at_25_C_kJ_per_mol": {"ωB97M-V": -17.8, "PBE0-D3(BJ)": -4.5, "r²SCAN-D4": -14.1, "LC-ωPBE-D3(BJ)": -6.2, "ωB97M-V in C-PCM": -30.9}, "energy_without_thermal_terms_by_ωB97M-V_kJ_per_mol": -96.8, "centre": "Si6", "centre's_charge": 2.06, "centre's_neighbours": [{"atoms": "Si6–O5", "group": "OH(B), which leaves", "length_ang": 1.747, "bond_order": 0.54, "charge": -0.73, "hydrogen_bonds_accepted": 0}, {"atoms": "Si6–F7", "group": "F", "length_ang": 1.669, "bond_order": 0.53, "charge": -0.6, "hydrogen_bonds_accepted": 0, "angle_from_the_leaving_atom": 88}, {"atoms": "Si6–F8", "group": "F", "length_ang": 1.619, "bond_order": 0.6, "charge": -0.6, "hydrogen_bonds_accepted": 0, "angle_from_the_leaving_atom": 108}, {"atoms": "Si6–F9", "group": "F", "length_ang": 1.66, "bond_order": 0.56, "charge": -0.62, "hydrogen_bonds_accepted": 0, "angle_from_the_leaving_atom": 87}, {"atoms": "Si6–F10", "group": "F", "length_ang": 1.639, "bond_order": 0.6, "charge": -0.6, "hydrogen_bonds_accepted": 0, "angle_from_the_leaving_atom": 145}, {"atoms": "Si6–O13", "group": "OH₂", "length_ang": 3.151, "bond_order": 0.04, "charge": -0.76, "hydrogen_bonds_accepted": 1, "angle_from_the_leaving_atom": 74}]}, {"point": "intermediate 3", "what": "an adduct", "molecules": "BSiH₇O₅F₄ + 3 H₂O", "free_energy_at_25_C_kJ_per_mol": {"ωB97M-V": -49.0, "PBE0-D3(BJ)": -34.0, "r²SCAN-D4": -43.0, "LC-ωPBE-D3(BJ)": -42.0, "ωB97M-V in C-PCM": -60.5}, "energy_without_thermal_terms_by_ωB97M-V_kJ_per_mol": -134.0, "centre": "Si6", "centre's_charge": 2.0, "centre's_neighbours": [{"atoms": "Si6–O5", "group": "OH(B), which leaves", "length_ang": 1.876, "bond_order": 0.41, "charge": -0.71, "hydrogen_bonds_accepted": 0}, {"atoms": "Si6–F7", "group": "F", "length_ang": 1.682, "bond_order": 0.52, "charge": -0.64, "hydrogen_bonds_accepted": 0, "angle_from_the_leaving_atom": 88}, {"atoms": "Si6–F8", "group": "F", "length_ang": 1.67, "bond_order": 0.54, "charge": -0.63, "hydrogen_bonds_accepted": 0, "angle_from_the_leaving_atom": 88}, {"atoms": "Si6–F9", "group": "F", "length_ang": 1.676, "bond_order": 0.52, "charge": -0.64, "hydrogen_bonds_accepted": 0, "angle_from_the_leaving_atom": 88}, {"atoms": "Si6–F10", "group": "F", "length_ang": 1.674, "bond_order": 0.54, "charge": -0.64, "hydrogen_bonds_accepted": 0, "angle_from_the_leaving_atom": 178}, {"atoms": "Si6–O13", "group": "OH₂", "length_ang": 1.875, "bond_order": 0.41, "charge": -0.7, "hydrogen_bonds_accepted": 0, "angle_from_the_leaving_atom": 88}], "imaginary_modes_counted_as_real_per_cm": ["29i"]}, {"point": "saddle 4", "what": "Between the two ends of its descents, H16 moves from O13 to O3.", "unstable_mode_per_cm": "566i", "that_mode_mostly_changes": ["O13–H16", "O3–H16"], "free_energy_at_25_C_kJ_per_mol": {"ωB97M-V": -34.6, "PBE0-D3(BJ)": -28.5, "r²SCAN-D4": -39.1, "LC-ωPBE-D3(BJ)": -32.7, "ωB97M-V in C-PCM": -44.2}, "energy_without_thermal_terms_by_ωB97M-V_kJ_per_mol": -113.4, "centre": "Si6", "centre's_charge": 1.99, "centre's_neighbours": [{"atoms": "Si6–O5", "group": "OH(B), which leaves", "length_ang": 1.894, "bond_order": 0.4, "charge": -0.73, "hydrogen_bonds_accepted": 0}, {"atoms": "Si6–F7", "group": "F", "length_ang": 1.671, "bond_order": 0.54, "charge": -0.63, "hydrogen_bonds_accepted": 0, "angle_from_the_leaving_atom": 179}, {"atoms": "Si6–F8", "group": "F", "length_ang": 1.712, "bond_order": 0.49, "charge": -0.61, "hydrogen_bonds_accepted": 1, "angle_from_the_leaving_atom": 88}, {"atoms": "Si6–F9", "group": "F", "length_ang": 1.691, "bond_order": 0.51, "charge": -0.63, "hydrogen_bonds_accepted": 1, "angle_from_the_leaving_atom": 88}, {"atoms": "Si6–F10", "group": "F", "length_ang": 1.68, "bond_order": 0.53, "charge": -0.64, "hydrogen_bonds_accepted": 0, "angle_from_the_leaving_atom": 87}, {"atoms": "Si6–O13", "group": "OH", "length_ang": 1.798, "bond_order": 0.49, "charge": -0.79, "hydrogen_bonds_accepted": 1, "angle_from_the_leaving_atom": 87}], "other_changing_bonds": [{"atoms": "O3–H16", "length_ang": 1.186, "bond_order": 0.42}, {"atoms": "O13–H16", "length_ang": 1.225, "bond_order": 0.4}]}, {"point": "intermediate 4", "what": "an adduct", "molecules": "BSiH₇O₅F₄ + 3 H₂O", "free_energy_at_25_C_kJ_per_mol": {"ωB97M-V": -36.9, "PBE0-D3(BJ)": -28.4, "r²SCAN-D4": -36.3, "LC-ωPBE-D3(BJ)": -34.0, "ωB97M-V in C-PCM": -47.6}, "energy_without_thermal_terms_by_ωB97M-V_kJ_per_mol": -113.8, "centre": "Si6", "centre's_charge": 1.99, "centre's_neighbours": [{"atoms": "Si6–O5", "group": "OH(B), which leaves", "length_ang": 1.977, "bond_order": 0.34, "charge": -0.7, "hydrogen_bonds_accepted": 0}, {"atoms": "Si6–F7", "group": "F", "length_ang": 1.672, "bond_order": 0.54, "charge": -0.64, "hydrogen_bonds_accepted": 0, "angle_from_the_leaving_atom": 177}, {"atoms": "Si6–F8", "group": "F", "length_ang": 1.678, "bond_order": 0.52, "charge": -0.64, "hydrogen_bonds_accepted": 0, "angle_from_the_leaving_atom": 87}, {"atoms": "Si6–F9", "group": "F", "length_ang": 1.717, "bond_order": 0.48, "charge": -0.61, "hydrogen_bonds_accepted": 1, "angle_from_the_leaving_atom": 87}, {"atoms": "Si6–F10", "group": "F", "length_ang": 1.683, "bond_order": 0.53, "charge": -0.64, "hydrogen_bonds_accepted": 0, "angle_from_the_leaving_atom": 83}, {"atoms": "Si6–O13", "group": "OH", "length_ang": 1.757, "bond_order": 0.54, "charge": -0.85, "hydrogen_bonds_accepted": 1, "angle_from_the_leaving_atom": 87}]}, {"point": "saddle 5", "what": "Between the two ends of its descents, Si6–O5 breaks.", "unstable_mode_per_cm": "93i", "that_mode_mostly_changes": ["O5–Si6"], "free_energy_at_25_C_kJ_per_mol": {"ωB97M-V": -26.0, "PBE0-D3(BJ)": -15.3, "r²SCAN-D4": -22.5, "LC-ωPBE-D3(BJ)": -18.1, "ωB97M-V in C-PCM": -37.5}, "energy_without_thermal_terms_by_ωB97M-V_kJ_per_mol": -99.1, "centre": "Si6", "centre's_charge": 2.04, "centre's_neighbours": [{"atoms": "Si6–O5", "group": "OH(B), which leaves", "length_ang": 2.825, "bond_order": 0.07, "charge": -0.75, "hydrogen_bonds_accepted": 0}, {"atoms": "Si6–F7", "group": "F", "length_ang": 1.691, "bond_order": 0.51, "charge": -0.61, "hydrogen_bonds_accepted": 1, "angle_from_the_leaving_atom": 81}, {"atoms": "Si6–F8", "group": "F", "length_ang": 1.679, "bond_order": 0.54, "charge": -0.63, "hydrogen_bonds_accepted": 0, "angle_from_the_leaving_atom": 86}, {"atoms": "Si6–F9", "group": "F", "length_ang": 1.63, "bond_order": 0.59, "charge": -0.61, "hydrogen_bonds_accepted": 0, "angle_from_the_leaving_atom": 176}, {"atoms": "Si6–F10", "group": "F", "length_ang": 1.649, "bond_order": 0.58, "charge": -0.61, "hydrogen_bonds_accepted": 0, "angle_from_the_leaving_atom": 74}, {"atoms": "Si6–O13", "group": "OH", "length_ang": 1.704, "bond_order": 0.63, "charge": -0.86, "hydrogen_bonds_accepted": 1, "angle_from_the_leaving_atom": 77}], "other_imaginary_modes_counted_as_real_per_cm": ["47i"]}, {"point": "the products' complex", "molecules": "SiHOF₄⁻ + BH₆O₄⁺ + 3 H₂O", "free_energy_at_25_C_kJ_per_mol": {"ωB97M-V": -41.2, "PBE0-D3(BJ)": -35.5, "r²SCAN-D4": -39.6, "LC-ωPBE-D3(BJ)": -35.1, "ωB97M-V in C-PCM": -51.7}, "energy_without_thermal_terms_by_ωB97M-V_kJ_per_mol": -119.3, "centre": "Si6", "centre's_charge": 2.06, "centre's_neighbours": [{"atoms": "Si6–O5", "group": "OH(B), which leaves", "length_ang": 5.06, "bond_order": 0, "charge": -0.8, "hydrogen_bonds_accepted": 0}, {"atoms": "Si6–F7", "group": "F", "length_ang": 1.723, "bond_order": 0.47, "charge": -0.6, "hydrogen_bonds_accepted": 2}, {"atoms": "Si6–F8", "group": "F", "length_ang": 1.679, "bond_order": 0.54, "charge": -0.64, "hydrogen_bonds_accepted": 0}, {"atoms": "Si6–F9", "group": "F", "length_ang": 1.628, "bond_order": 0.6, "charge": -0.6, "hydrogen_bonds_accepted": 0}, {"atoms": "Si6–F10", "group": "F", "length_ang": 1.628, "bond_order": 0.6, "charge": -0.6, "hydrogen_bonds_accepted": 0}, {"atoms": "Si6–O13", "group": "OH", "length_ang": 1.67, "bond_order": 0.68, "charge": -0.86, "hydrogen_bonds_accepted": 1}]}], "barrier": {"at_25_C_kJ_per_mol": {"ωB97M-V": 25.6, "PBE0-D3(BJ)": 32.5, "r²SCAN-D4": 29.5, "LC-ωPBE-D3(BJ)": 31.3, "ωB97M-V in C-PCM": 28.1}, "range_over_the_methods_kJ_per_mol": 6.9, "that_range_as_percent_of_ωB97M-V's_barrier": 27, "by_ωB97M-V_it_runs": "from intermediate 1 to saddle 3", "its_parts_by_ωB97M-V_kJ_per_mol": {"energy_in_a_vacuum": 30.0, "the_continuum": -6.6, "zero_point_energy": 0.8, "thermal_enthalpy": -0.5, "minus_T_times_entropy": 1.9}, "the_same_rise_by_the_structures'_B3LYP-D4_kJ_per_mol": 33.3}, "rates": [{"celsius": 25, "barrier_by_ωB97M-V_kJ_per_mol": 25.6, "log10_of_the_rate_per_second_with_1_mol_per_L_of_etchant_with_its_parts_together": {"ωB97M-V": 8.3, "PBE0-D3(BJ)": 7.1, "r²SCAN-D4": 7.6, "LC-ωPBE-D3(BJ)": 7.3, "ωB97M-V in C-PCM": 7.9}}, {"celsius": 80, "barrier_by_ωB97M-V_kJ_per_mol": 25.7, "log10_of_the_rate_per_second_with_1_mol_per_L_of_etchant_with_its_parts_together": {"ωB97M-V": 9.1, "PBE0-D3(BJ)": 8.0, "r²SCAN-D4": 8.5, "LC-ωPBE-D3(BJ)": 8.2, "ωB97M-V in C-PCM": 8.5}}], "ways_into_side_wells": [{"from": "intermediate 1", "to": "an adduct", "point": "saddle 6", "what": "Between the two ends of its descents, Si6–O13 forms.", "unstable_mode_per_cm": "73i", "that_mode_mostly_changes": ["Si6–O13"], "free_energy_at_25_C_kJ_per_mol": {"ωB97M-V": -10.2, "PBE0-D3(BJ)": 3.3, "r²SCAN-D4": -5.8, "LC-ωPBE-D3(BJ)": -0.5, "ωB97M-V in C-PCM": -23.2}, "energy_without_thermal_terms_by_ωB97M-V_kJ_per_mol": -80.9, "centre": "Si6", "centre's_charge": 2.01, "centre's_neighbours": [{"atoms": "Si6–O5", "group": "O(B), which leaves", "length_ang": 1.659, "bond_order": 0.68, "charge": -0.88, "hydrogen_bonds_accepted": 0}, {"atoms": "Si6–F7", "group": "F", "length_ang": 1.656, "bond_order": 0.55, "charge": -0.59, "hydrogen_bonds_accepted": 1, "angle_from_the_leaving_atom": 105}, {"atoms": "Si6–F8", "group": "F", "length_ang": 1.662, "bond_order": 0.57, "charge": -0.62, "hydrogen_bonds_accepted": 0, "angle_from_the_leaving_atom": 155}, {"atoms": "Si6–F9", "group": "F", "length_ang": 1.674, "bond_order": 0.54, "charge": -0.64, "hydrogen_bonds_accepted": 0, "angle_from_the_leaving_atom": 91}, {"atoms": "Si6–F10", "group": "F", "length_ang": 1.721, "bond_order": 0.48, "charge": -0.61, "hydrogen_bonds_accepted": 1, "angle_from_the_leaving_atom": 92}, {"atoms": "Si6–O13", "group": "OH₂", "length_ang": 2.599, "bond_order": 0.11, "charge": -0.7, "hydrogen_bonds_accepted": 1, "angle_from_the_leaving_atom": 79}]}], "net_reaction": {"about": "That bond's reaction with the neutral reagent, between separate molecules in the continuum with no explicit water, each at 1 mol/L but for water, which is pure. Against eight measured equilibria, ωB97M-V's net reactions are 28 kJ/mol (109%) too favourable for the four in which HF replaces a borate's OH, and 6 (47%) off on average for the rest. Against the NBS tables (Wagman et al., J. Phys. Chem. Ref. Data 11, Suppl. 2, 1982), ωB97M-V in SMD hydrates a lone HF 14 kJ/mol (43%) too weakly, and a water 4 kJ/mol (16%) too strongly, which by itself makes the side with HF too high.", "smiles": "F + O[B-](O)(O)O[Si](F)(F)F >> F[Si](F)(F)F + O[B-](O)(O)O", "free_energy_at_25_C_kJ_per_mol": {"ωB97M-V": 15.8, "PBE0-D3(BJ)": 15.1, "r²SCAN-D4": 12.0, "LC-ωPBE-D3(BJ)": 17.3, "CCSD(T)": 13.0, "ωB97M-V in C-PCM": 27.5}, "energy_without_thermal_terms_by_ωB97M-V_kJ_per_mol": 24.3}, "other_saddles_or_held_points": {"about": "These are the structures' own B3LYP-D4 energies, with no thermal terms, above the reactants' complex. None is on the paths above.", "list": [{"between": ["the products' complex", "intermediate 3"], "is_a_saddle": true, "energy_kJ_per_mol": 8.8, "changing_bonds_ang": ["O–H 1.07", "O–H 1.03", "O–Si 2.74", "O–H 1.42", "O–H 1.53"]}, {"between": ["intermediate 3", "an adduct"], "is_a_saddle": true, "energy_kJ_per_mol": 11.5, "changing_bonds_ang": ["O–H 1.56", "O–H 1.17", "O–H 1.02", "O–H 1.25"]}, {"between": ["the reactants' complex", "an adduct"], "is_a_saddle": true, "energy_kJ_per_mol": 14.1, "changing_bonds_ang": ["Si–O 2.52"]}, {"between": ["an adduct", "an adduct"], "is_a_saddle": true, "energy_kJ_per_mol": 17.9, "changing_bonds_ang": ["O–H 1.25", "O–H 1.17"]}, {"between": ["an adduct", "an adduct"], "is_a_saddle": true, "energy_kJ_per_mol": 24.4, "changing_bonds_ang": ["O–H 1.27", "O–H 1.17"]}, {"between": ["intermediate 3", "an adduct"], "is_a_saddle": true, "energy_kJ_per_mol": 37.8, "changing_bonds_ang": ["Si–F 2.74", "F–H 1.19", "O–H 1.16"]}]}, "starts_in_the_search": 9812, "series": ["SiF₃ bound to a glass's dopant through O, in which what changes is the group that leaves", "SiF₃–OB(OH)₃⁻ with each etchant"], "structures_ang": {"the separate cluster": ["O 0.941 1.648 1.010", "B -0.127 0.841 0.424", "O -1.167 1.717 -0.094", "O -0.704 -0.154 1.331", "O 0.477 0.010 -0.721", "Si 0.259 -1.504 -1.063", "F 0.892 -2.541 -0.026", "F -1.261 -1.964 -1.231", "F 0.949 -1.865 -2.458", "H 1.656 1.082 1.333", "H -0.783 2.455 -0.588", "H -1.132 0.275 2.084"], "the reactants' complex": ["O 0.575 -0.984 1.769", "B 0.773 0.211 1.007", "O 1.493 -0.151 -0.300", "O 1.581 1.244 1.668", "O -0.526 0.797 0.714", "Si -1.568 1.401 -0.277", "F -1.375 0.947 -1.789", "F -1.550 2.992 -0.305", "F -3.054 1.000 0.118", "F 1.825 3.397 0.606", "O 0.340 -1.887 -1.766", "O -2.177 -2.301 -0.927", "O -1.968 -1.970 1.761", "O 2.010 1.960 -1.730", "H 1.387 -1.483 1.937", "H 1.707 0.644 -0.895", "H 2.440 0.914 1.973", "H 1.724 2.493 1.075", "H 0.768 -2.755 -1.724", "H -0.602 -2.037 -1.475", "H 1.028 -0.873 -0.871", "H -2.177 -2.174 0.057", "H -2.866 -1.712 -1.269", "H -1.028 -1.671 1.828", "H -2.004 -2.812 2.238", "H 1.930 2.661 -1.048", "H 1.312 2.148 -2.377"], "saddle 1": ["O 2.393 -0.184 1.641", "B 1.405 0.158 0.685", "O 1.232 -1.011 -0.244", "O 0.086 0.449 1.410", "O 1.694 1.326 -0.119", "Si 1.512 2.152 -1.452", "F 0.028 2.526 -1.917", "F 2.466 1.835 -2.687", "F 2.050 3.625 -1.066", "F 0.654 0.039 -2.284", "O -0.976 -1.543 2.612", "O -0.867 -2.575 0.095", "O -1.860 -0.797 -1.683", "O -1.922 1.456 0.032", "H 2.538 0.527 2.281", "H 0.976 -0.626 -1.222", "H -0.667 0.846 0.871", "H 0.530 -1.689 -0.005", "H -0.383 -2.006 3.224", "H -1.022 -2.108 1.804", "H -0.296 -0.330 1.959", "H -0.857 -3.485 -0.239", "H -1.350 -2.024 -0.583", "H -2.108 -0.065 -1.083", "H -0.988 -0.499 -2.034", "H -2.627 1.841 0.577", "H -1.642 2.163 -0.573"], "intermediate 1": ["O -0.418 1.739 -1.500", "B -0.836 1.155 -0.154", "O -1.605 -0.144 -0.519", "O -1.742 2.069 0.443", "O 0.367 0.832 0.528", "Si 0.797 0.328 2.015", "F -0.767 0.598 2.692", "F 0.651 -1.246 2.432", "F 1.407 1.371 3.112", "F 2.395 0.003 1.490", "O 2.448 -1.150 -0.958", "O -2.837 -0.940 1.642", "O 1.469 0.648 -2.713", "O -0.101 -2.112 -1.245", "H -1.147 1.903 -2.122", "H -2.165 -0.473 0.259", "H -1.789 1.919 1.399", "H -0.246 -2.872 -0.659", "H -1.003 -0.921 -0.806", "H 0.381 1.267 -2.013", "H 2.543 -0.754 -0.064", "H -3.716 -0.554 1.780", "H -2.244 -0.456 2.251", "H 2.139 1.309 -2.952", "H 1.922 0.009 -2.101", "H 3.251 -1.669 -1.118", "H 0.846 -1.859 -1.119"], "saddle 2": ["O -0.843 1.632 -1.069", "B -1.133 0.586 -0.129", "O -1.032 -0.773 -0.890", "O -2.422 0.702 0.448", "O 0.013 0.584 0.878", "Si 0.315 -0.315 2.271", "F 0.892 -1.833 2.139", "F -1.262 -0.952 2.278", "F 0.023 0.328 3.741", "F 1.884 0.282 2.328", "O 1.525 1.426 -2.323", "O -1.984 -2.853 0.376", "O 1.352 -1.263 -1.792", "O 1.850 2.019 0.212", "H -1.634 1.873 -1.572", "H -1.436 -1.587 -0.447", "H -2.538 0.085 1.186", "H 0.571 1.554 -2.081", "H 1.594 -0.352 -2.082", "H 0.925 1.304 0.547", "H -0.099 -1.009 -1.221", "H -2.935 -3.002 0.252", "H -1.898 -2.473 1.270", "H 1.699 1.962 -3.111", "H 1.969 -1.475 -1.074", "H 2.649 1.667 0.640", "H 1.953 1.884 -0.775"], "intermediate 2": ["O -0.434 1.604 -0.585", "B -0.961 0.574 0.252", "O -1.079 -0.704 -0.558", "O -2.185 0.921 0.865", "O 0.139 0.183 1.315", "Si 0.174 -1.006 2.548", "F -0.070 -0.599 4.105", "F 1.815 -0.730 2.723", "F -1.473 -1.252 2.354", "F 0.458 -2.566 2.177", "O 1.914 1.076 -1.815", "O -2.892 -0.641 -2.412", "O 1.123 -1.515 -1.581", "O 2.355 1.350 0.858", "H -0.526 2.482 -0.188", "H -0.203 -1.055 -0.966", "H -2.463 0.238 1.494", "H 1.016 1.384 -1.532", "H 1.564 -0.647 -1.757", "H 1.047 0.660 1.131", "H -1.796 -0.669 -1.276", "H -3.163 0.271 -2.610", "H -3.708 -1.087 -2.134", "H 2.154 1.584 -2.604", "H 1.674 -1.957 -0.915", "H 3.061 0.800 1.233", "H 2.462 1.299 -0.121"], "saddle 3": ["O -1.899 0.220 1.833", "B -1.439 -0.583 0.758", "O -2.383 -1.489 0.234", "O -0.170 -1.349 1.220", "O -0.914 0.437 -0.305", "Si -0.782 0.481 -2.047", "F -0.983 -1.175 -2.043", "F -2.248 0.827 -2.640", "F -0.266 2.049 -1.868", "F 0.242 0.311 -3.315", "O 1.658 0.455 1.751", "O -0.009 2.518 1.041", "O 2.104 -0.141 -0.947", "O 1.107 -2.635 -0.630", "H -2.376 -0.307 2.489", "H -2.084 -1.898 -0.592", "H 0.546 -0.714 1.537", "H 1.606 -1.809 -0.859", "H 2.197 0.501 2.555", "H 1.166 1.305 1.682", "H 2.143 0.129 -0.004", "H -0.649 2.913 1.656", "H 0.333 3.252 0.508", "H 2.969 0.085 -1.321", "H -0.613 1.284 0.154", "H 0.273 -1.934 0.509", "H 0.469 -2.731 -1.356"], "intermediate 3": ["O -1.572 0.357 1.972", "B -1.197 -0.199 0.719", "O -2.236 -0.810 -0.083", "O -0.187 -1.354 0.965", "O -0.491 0.873 -0.055", "Si -0.232 1.203 -1.883", "F 1.319 0.577 -1.712", "F 0.257 2.746 -1.475", "F -1.848 1.635 -1.982", "F -0.005 1.432 -3.526", "O 0.763 -2.497 -1.273", "O 1.858 -0.526 2.278", "O -0.824 -0.545 -2.214", "O 1.358 2.065 1.508", "H -2.007 -0.296 2.538", "H -3.048 -0.281 -0.065", "H 0.625 -1.061 1.520", "H 0.985 2.692 2.148", "H 1.730 -2.471 -1.351", "H 0.508 -3.417 -1.452", "H -0.140 -1.249 -2.059", "H 1.785 0.446 2.123", "H 1.775 -0.643 3.238", "H -1.558 -0.771 -1.562", "H 0.180 1.351 0.502", "H 0.160 -1.818 0.151", "H 2.042 2.562 1.031"], "saddle 4": ["O -0.895 2.061 -0.477", "B -1.284 0.973 0.395", "O -1.700 -0.196 -0.452", "O -2.291 1.359 1.324", "O -0.030 0.442 1.141", "Si 0.166 -1.150 2.147", "F 0.359 -2.570 3.008", "F 1.626 -1.422 1.295", "F -1.325 -0.816 2.872", "F 0.986 -0.223 3.283", "O -0.512 -0.433 -2.949", "O 2.798 0.305 -0.428", "O -0.735 -1.977 0.830", "O 1.067 1.403 -1.937", "H -0.903 2.919 -0.028", "H -1.287 -1.161 0.101", "H -2.321 0.731 2.063", "H -0.182 -1.330 -3.124", "H -1.025 -0.185 -3.736", "H 0.436 1.171 1.579", "H -1.302 -0.213 -1.356", "H 2.369 -0.330 0.190", "H 3.460 -0.210 -0.915", "H 0.594 0.676 -2.445", "H -0.171 -2.538 0.274", "H 0.324 1.771 -1.316", "H 1.777 0.945 -1.338"], "intermediate 4": ["O 1.200 1.264 -1.763", "B 0.359 0.547 -0.884", "O 0.145 1.339 0.353", "O 0.991 -0.804 -0.557", "O -1.000 0.236 -1.389", "Si -2.847 0.385 -0.702", "F -4.436 0.466 -0.189", "F -2.747 2.032 -1.012", "F -2.784 -1.306 -0.409", "F -3.261 0.073 -2.304", "O 2.053 1.227 2.061", "O 3.373 -0.695 0.572", "O -2.151 0.680 0.884", "O -0.567 -2.473 0.570", "H 1.511 0.727 -2.506", "H 0.895 1.318 1.050", "H 0.395 -1.478 -0.055", "H -0.581 -2.402 1.537", "H 2.546 2.060 2.129", "H 2.669 0.587 1.636", "H -1.011 0.067 -2.344", "H 3.668 -1.518 0.997", "H 4.098 -0.434 -0.020", "H -2.181 -0.091 1.469", "H -0.806 1.104 0.756", "H 1.910 -0.782 -0.148", "H -1.440 -2.131 0.269"], "saddle 5": ["O 2.229 -0.917 0.347", "B 0.823 -0.736 0.360", "O 0.318 -0.563 1.809", "O 0.382 0.582 -0.316", "O 0.081 -1.771 -0.265", "Si -1.827 -1.294 -2.292", "F -2.482 -0.305 -1.087", "F -0.918 -2.340 -3.239", "F -3.013 -1.033 -3.381", "F -2.372 -2.598 -1.441", "O 1.440 1.578 2.766", "O 1.968 2.610 0.207", "O -0.669 -0.069 -2.540", "O -2.263 -0.383 1.654", "H 2.716 -0.215 0.802", "H 0.704 0.267 2.254", "H 0.026 0.438 -1.260", "H -2.716 -1.168 2.001", "H 1.666 2.063 1.941", "H 2.878 2.566 -0.132", "H 0.012 -0.313 -3.185", "H -0.699 -0.493 1.824", "H 1.644 3.493 -0.033", "H 0.846 2.167 3.257", "H 0.635 -2.527 -0.500", "H 0.996 1.369 -0.233", "H -2.408 -0.408 0.684"], "the products' complex": ["O 2.946 -0.614 1.268", "B 1.660 -1.027 0.819", "O 0.704 -0.586 1.928", "O 1.276 -0.253 -0.461", "O 1.439 -2.391 0.480", "Si -1.964 -0.056 -2.448", "F -1.871 0.768 -0.937", "F -2.064 -0.852 -3.923", "F -1.655 1.356 -3.196", "F -3.522 -0.400 -2.124", "O 0.944 1.930 2.475", "O 0.402 2.208 -0.208", "O -0.730 -1.050 -1.919", "O -1.808 -0.741 1.377", "H 3.642 -0.893 0.655", "H 0.815 0.386 2.217", "H 0.497 -0.624 -0.988", "H -2.108 -1.634 1.145", "H 0.704 2.243 1.573", "H 0.704 2.907 -0.809", "H -0.457 -1.732 -2.553", "H -0.284 -0.711 1.706", "H -0.502 1.971 -0.495", "H 0.248 2.265 3.062", "H 1.807 -2.985 1.148", "H 1.087 0.729 -0.349", "H -1.911 -0.214 0.558"], "saddle 6": ["O 1.539 1.499 0.704", "B 0.493 0.806 0.041", "O 1.023 -0.630 -0.345", "O 0.215 1.448 -1.327", "O -0.694 0.742 0.780", "Si -1.992 -0.241 1.102", "F -3.133 0.186 -0.019", "F -2.803 -1.453 1.901", "F -2.516 0.812 2.293", "F -1.345 -1.495 0.116", "O -1.989 0.747 -2.489", "O 2.259 1.469 -2.933", "O -0.315 -1.058 2.911", "O 2.087 -1.665 1.743", "H 2.347 1.571 0.177", "H 1.538 -1.047 0.440", "H -0.627 1.140 -1.810", "H 1.265 -1.568 2.285", "H -1.905 -0.056 -3.028", "H -2.560 0.491 -1.736", "H -0.760 -1.702 3.485", "H 2.421 0.599 -3.334", "H 2.148 2.073 -3.685", "H -0.149 -0.292 3.484", "H 0.224 -1.203 -0.441", "H 0.992 1.448 -1.976", "H 2.235 -2.620 1.662"]}, "run_times": ["search by a learned potential (OrbMol-v2) plus a model of solvation (27 atoms): 936 s on 32 vCPUs (AMD EPYC).", "convergence of saddles, with the descents to their ends, by B3LYP-D4 in C-PCM water, in PySCF, 12 runs (27 atoms): 332 to 915 s each on 8 vCPUs (AMD EPYC, Intel Xeon).", "relaxation of the lowest candidates by B3LYP-D4 in C-PCM water, in PySCF, 7 runs (27 atoms): 266 to 706 s each on 8 vCPUs (AMD EPYC, Intel Xeon).", "vibrations by B3LYP-D4 in C-PCM water, in PySCF, 13 runs (27 atoms): 405 to 854 s each on 32 vCPUs (AMD EPYC).", "def2-TZVPD single points in PySCF, in four functionals in SMD water, and in ωB97M-V also in C-PCM and a vacuum, 19 runs (27 atoms): 560 to 852 s each on 8 vCPUs (AMD EPYC, Intel Xeon).", "search by a learned potential (OrbMol-v2) plus a model of solvation, 3 runs (12 to 15 atoms): 87 to 392 s each on 16 vCPUs (AMD EPYC, Intel Xeon).", "relaxation of the lowest candidates by B3LYP-D4 in C-PCM water, in PySCF, 9 runs (2 to 15 atoms): 12 to 202 s each on 4 vCPUs (AMD EPYC, Intel Xeon).", "vibrations by B3LYP-D4 in C-PCM water, in PySCF (12 atoms): 91 s on 16 vCPUs (AMD EPYC).", "vibrations by B3LYP-D4 in C-PCM water, in PySCF, 4 runs (2 to 15 atoms): 7 to 311 s each on 4 vCPUs (AMD EPYC).", "search by a learned potential (OrbMol-v2) plus a model of solvation, 3 runs (2 to 9 atoms): 11 to 204 s each on 4 vCPUs (AMD EPYC, Intel Xeon).", "def2-TZVPD single points in PySCF, in four functionals in SMD water, and in ωB97M-V also in C-PCM and a vacuum, 5 runs (2 to 15 atoms): 11 to 206 s each on 4 vCPUs (AMD EPYC, Intel Xeon)."]}